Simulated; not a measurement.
{"formula": "Rb2OsCl4F2", "space_group": "I4/mmm", "property": "refractive index and optical absorption", "method": {"name": "r²SCAN+rVV10 by independent particles, moved to HSE06's gap, without excitons, local fields, phonons or spin–orbit coupling", "program": "dft", "known_error": "We have no test on magnets, and in our tests on 54 other crystals with direct gaps over 1.2 eV, it missed the refractive index measured below the gap by 3% on average."}, "notes": ["Spin–orbit coupling, which is left out, may change the gap and this spectrum.", "The onsets share the error of HSE06's gap. In our one test on a magnet of a 4d or 5d metal HSE06's gap was about 2 eV wider than the measured one, and in 44 magnetic insulators of 3d metals it missed by 0.7 eV on average.", "The remaining notes are on the crystal's structure and ground state.", "Without a U, the gap in r²SCAN+rVV10 of a compound with moments on an open d shell can be several times too narrow.", "With spin–orbit coupling a gap in r²SCAN+rVV10 is usually too narrow, so it needn't be nearer the real one than the gap without.", "The magnetic orders were compared without spin–orbit coupling, which is strong on Os, and can change which is lowest.", "r²SCAN+rVV10 can choose the wrong magnetic order, or give one to a crystal that really has none."], "caution": "Some of these results are doubtful; see the notes after them.", "structure": {"cell": {"a": 6.951, "c": 9.116}, "sites": [["Rb", "4d", 0, 0.5, 0.25], ["Os", "2a", 0, 0, 0], ["Cl", "8h", 0.2396, 0.2396, 0], ["F", "4e", 0, 0, 0.2094]], "relaxed_in": "r²SCAN+rVV10", "starting_structure": "a calculated one, made by putting other elements into a structure from the Materials Project or the Crystallography Open Database and relaxing it with the learned potential PET-OMat"}, "values": {"refractive_index_at_long_wavelengths": 1.74, "electronic_permittivity": 3.03, "refractive_index_at_589_nm": 1.77, "refractive_index_at_589_nm_by_polarisation": {"across c": 1.81, "along c": 1.69}, "birefringence_at_long_wavelengths": 0.107, "birefringence_at_589_nm": 0.118, "abbe_number": null, "onset_of_direct_absorption_at_1_per_μm_eV": 3.23, "onset_above_band_gap_eV": 1.06, "onset_of_direct_absorption_at_10_per_μm_eV": 4.96, "direct_absorption_at_589_nm_per_μm": 0, "efficiency_of_an_ideal_solar_cell_0.5_μm_thick_by_direct_absorption_percent": 1.1}, "ground_state": {"method": "r²SCAN+rVV10", "program": "dft", "energy_above_hull_meV_per_atom": 7, "magnetic_order": "antiferromagnetic"}, "notes_on_the_results": {"notes": ["Every transition is moved up by 1.27 eV, which makes the least direct gap 2.21 eV, as in HSE06. The band gap in HSE06 is 2.17 eV, and without phonons nothing is absorbed between the two.", "The transition across r²SCAN+rVV10's least direct gap is forbidden or nearly so: its Kane energy 2|p|²/m is under 0.01 eV. No transition at that point up to 3.0 eV higher has a mean Kane energy of 1 eV.", "Direct absorption that is under 1 per μm, but can still matter in a thick piece, begins at the least direct gap of 2.21 eV.", "The polarisations' onsets lie close together: their spread, from where one reaches 1 per μm to where all do, is 0.02 eV.", "Up to 9 eV, the mean ε₂, smoothed by 0.1 eV, has peaks of 0.34 at 3.3 eV, 1.8 at 5.1 eV, 4.2 at 7.1 eV and 2.5 at 8.2 eV.", "The mean index rises by 0.0282 from 656 to 486 nm, for an Abbe number of 27.5, which doesn't count, since the crystal absorbs at or near those wavelengths.", "Sunlight (AM1.5G) offers 11.1 mA/cm² above the band gap of 2.17 eV, of which a film 500 nm thick on a mirror, with no reflection at its front, absorbs 0.7. With only the radiative loss of a perfect absorber with that gap, a film's efficiency would be 1.1%. That is as uncertain as the absorption near the edge.", "The shift exceeds the gap that it corrects, so the strength of the absorption near the edge is uncertain. Where that absorption is strong, the index is uncertain too, even at long wavelengths. In a magnet one shift for all transitions is crude, and those within an ion's own shell, which colour many such crystals, are missing. If p, d or f levels of Os form a band edge, spin–orbit coupling mixes them, which can brighten a weak or forbidden transition, though not one that parity forbids.", "The remaining notes are on the crystal's structure and ground state.", "By the formula's charges, its Os has four 5d electrons, and in an octahedron spin–orbit coupling usually leaves such an ion with no moment (J = 0). So the real crystal may well have no moments on Os, and no order of them. In our tests K₂OsBr₆ and Ba₂YIrO₆ kept their moments even with the coupling, though both are really non-magnetic (Warzanowski et al., doi:10.1103/PhysRevB.108.125120, 2023; and Hammerath et al., arXiv:1707.06027, 2017)."]}, "run_times": {"this_property": ["HSE06 single point with band energies (18 atoms, 3×3×3 k-mesh, bands at 5 k-points, spin-polarised): 30 s on 16 vCPUs (AMD EPYC).", "r²SCAN+rVV10 single point with independent-particle optics (18 atoms, 96 k-points, 48-point k-mesh for the optics, 167 bands, k·p interpolation between the k-points, spin-polarised): 71 s on 16 vCPUs (Intel Xeon).", "r²SCAN+rVV10 single point with independent-particle optics (18 atoms, 96 k-points, 1 k-point for the optics, 37 empty bands, spin-polarised): 45 s on 16 vCPUs (Intel Xeon).", "Together these used 39 vCPU-minutes."]}}